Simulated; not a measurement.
{"formula": "AgP15", "space_group": "P-1", "property": "band gap under pressure", "method": {"name": "r²SCAN+rVV10, from cells of slightly less and more volume with the shape and atoms relaxed, at 0 K", "program": "dft", "known_error": "In our tests of r²SCAN on nine mostly stiff crystals without moments, the gap's dE/d ln V was on average 1.0 eV from the measured one and its dE/dP 7 meV per GPa, though a soft crystal's error per GPa can be many times that."}, "notes": ["Its molecules, chains or layers are only weakly bound to one another, so the modulus, and any slope per GPa, is rough.", "The remaining notes are on the crystal's structure and ground state.", "The gap in r²SCAN+rVV10 is typically 20 to 30% too narrow, by our tests."], "structure": {"cell": {"a": 6.986, "b": 8.995, "c": 11.19, "alpha": 100.17, "beta": 99.13, "gamma": 106.04}, "sites": [["Ag", "2i", 0.1678, 0.2753, 0.5006], ["P", "2i", 0.0398, 0.8372, 0.3475], ["P", "2i", 0.0568, 0.4526, 0.2275], ["P", "2i", 0.1099, 0.2362, 0.8538], ["P", "2i", 0.1206, 0.6518, 0.6434], ["P", "2i", 0.1682, 0.8271, 0.0722], ["P", "2i", 0.1813, 0.4949, 0.9027], ["P", "2i", 0.1966, 0.0772, 0.1479], ["P", "2i", 0.2447, 0.6856, 0.3464], ["P", "2i", 0.2684, 0.0797, 0.3506], ["P", "2i", 0.2797, 0.8825, 0.7758], ["P", "2i", 0.3668, 0.5487, 0.6286], ["P", "2i", 0.4112, 0.7758, 0.2101], ["P", "2i", 0.4591, 0.5674, 0.8263], ["P", "2i", 0.449, 0.9979, 0.651], ["P", "2i", 0.4857, 0.177, 0.095]], "relaxed_in": "r²SCAN+rVV10", "starting_structure": "a calculated one from the Materials Project"}, "values": {"gap_slope_with_pressure_meV_per_GPa": -184, "gap_slope_with_log_volume_eV": 4.11, "least_direct_gap_slope_with_log_volume_eV": 3.42, "hydrostatic_bulk_modulus_GPa": 22.3}, "ground_state": {"method": "r²SCAN+rVV10", "program": "dft", "energy_above_hull_meV_per_atom": 6, "band_gap_eV": 1.16, "magnetic_order": "none"}, "notes_on_the_results": {"notes": ["With 2% less and more volume (steps of 0.02 in ln V), and the shape and atoms relaxed, the pressure changes by +0.49 and −0.41 GPa, which is a bulk modulus of 22.3 GPa. Each 1% of volume changes a by 0.42%, b by 0.22% and c by 0.41%, and the angles too.", "The r²SCAN+rVV10 gap changes by −82 meV when squeezed and by +82 meV when stretched, so dE/d ln V is 4.11 eV and dE/dP is −184.5 meV per GPa.", "The least direct gap changes by −68 meV when squeezed and by +69 meV when stretched, so its dE/d ln V is 3.42 eV and its dE/dP is −153.2 meV per GPa."]}, "run_times": {"this_property": ["r²SCAN+rVV10 relaxation in a fixed cell, 11 runs (32 atoms, 72 k-points): from 45 s (3 steps) to 93 s (7 steps) on 16 vCPUs (AMD EPYC), summing to 12 min.", "r²SCAN+rVV10 single point with band energies, 3 runs (32 atoms): from 19 s (16 k-points, bands at 53 k-points) to 23 s (18 k-points, bands at 50 k-points) on 16 vCPUs (AMD EPYC), summing to 62 s.", "Together these used 3.4 vCPU-hours."]}}